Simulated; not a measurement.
{"formula": "EuMo(PO4)2", "space_group": "P-1", "property": "Mössbauer parameters", "of": {"nucleus": "151Eu"}, "method": {"name": "r²SCAN", "program": "dft", "known_error": "In our tests its isomer shifts missed 26 measured ones by 1.3 mm/s on average, of a range of 14."}, "notes": ["The parameters are for atoms at rest. Velocities are for the γ ray of 21.54 keV. They are calculated without the U, on the structure and in the magnetic order that r²SCAN+U gave. The coupling is eQVzz, for the ground level's tabulated quadrupole moment Q of +903 mb (Stone, IAEA, INDC(NDS)-0833, 2021).", "The isomer shift is against EuF₃, from the density at the nucleus by a straight line that is fitted to the measured shifts of 26 sites. It spreads the shifts of Eu(II) about half as widely again as they are measured. For Eu(III) it has held only in oxides and a fluoride. Beside Cl and Br, r²SCAN left that ion partly divalent, and its shift 4 mm/s too low. We haven't compared this nucleus's calculated couplings with measured ones.", "Spin–orbit coupling is left out, which can move the gradients at and beside Eu. In our tests it moved some heavy elements' by next to nothing, and Bi's in Bi₂Se₃ by over half.", "The gradients are those of the magnetic state, whose order, uneven filling of the orbitals or slight distortion can give a site a gradient or an asymmetry that the structure's symmetry forbids.", "In a metal, Eu that is really trivalent or of intermediate valence can come out too nearly divalent, with a shift that is several mm/s too low.", "The remaining notes are on the crystal's structure and ground state.", "r²SCAN can make the volume of a compound of divalent Eu 5% too small. It also binds trivalent Eu too weakly, by about 0.6 eV for each Eu atom beyond its usual error, in our test against measurement.", "r²SCAN+U can choose the wrong magnetic order, or give one to a crystal that really has none."], "caution": "The crystal's structure or ground state is in some doubt; see the notes after the results.", "structure": {"cell": {"a": 4.843, "b": 7.312, "c": 8.788, "alpha": 91.27, "beta": 97.17, "gamma": 92.08}, "sites": [["Eu", "2i", 0.2359, 0.4863, 0.2264], ["Mo", "2i", 0.2652, 0.9891, 0.2641], ["P", "2i", 0.1928, 0.7646, 0.5711], ["P", "2i", 0.2989, 0.2211, 0.9379], ["O", "2i", 0.097, 0.218, 0.3711], ["O", "2i", 0.1039, 0.067, 0.8672], ["O", "2i", 0.1598, 0.7558, 0.3922], ["O", "2i", 0.1882, 0.4138, 0.9272], ["O", "2i", 0.316, 0.5896, 0.6336], ["O", "2i", 0.3584, 0.9438, 0.6177], ["O", "2i", 0.3643, 0.1908, 0.1127], ["O", "2i", 0.4302, 0.7784, 0.1393]], "relaxed_in": "r²SCAN+U (U = 2.7 eV on Mo)", "starting_structure": "a calculated one, made by putting other elements into a structure from the Materials Project or the Crystallography Open Database and relaxing it with the learned potential PET-OMat"}, "values": {"sites": {"Eu": {"isomer_shift_mm_per_s": -7.0, "quadrupole_coupling_mm_per_s": null}}}, "ground_state": {"method": "r²SCAN+U", "program": "dft", "energy_above_hull_meV_per_atom": 8, "magnetic_order": "ferromagnetic"}, "notes_on_the_results": {"notes": ["At Eu the calculation gives a quadrupole coupling eQVzz of −20.11 mm/s, from Vzz = −16.0 at 44° to its shortest bond (to O) and η = 0.51, with Vzz in 10²¹ V/m².", "No quadrupole coupling is given as a value, since the f shell isn't half full, and this calculation can't be relied on for which of its orbitals are filled.", "No hyperfine field is given, since in our tests at Eu and Gd its contact part was 3 to 8 times the whole measured field.", "The remaining notes are on the crystal's structure and ground state.", "The crystal's relaxation began in space group C2/m with 12 atoms in the primitive cell, and didn't keep that symmetry.", "The crystal lies 8 meV per atom above another structure of this formula, one built by analogy with a form of SrTiP₂O₈, in space group C2/c.", "Its Eu has a moment of about 6 μB, which marks it as trivalent, or nearly so. The real trivalent ion has no moment in its ground state, since its orbital moment, which is left out here, cancels its spin. r²SCAN+U also puts its one empty majority-spin 4f level at or just above the Fermi level, which closes any real gap or makes it far too narrow.", "The electrons with a U may settle in several states, and this is the lowest that a search found in this cell.", "The ground state's Fermi level lies about 0.2 eV below a gap of about 3.1 eV, with 2 holes between them for every 24 atoms. r²SCAN puts europium's filled 4f states too high, which often closes a gap, and then makes its magnetic order unreliable. In that functional the crystal's electrons nearly fill whole bands, so the real one may well be a semiconductor."]}, "run_times": {"this_property": ["r²SCAN single point (48 atoms, 18 k-points, spin-polarised): 6.8 min on 16 vCPUs (AMD EPYC).", "r²SCAN single point (48 atoms, 150 k-points, spin-polarised): 1.7 min on 16 vCPUs (AMD EPYC).", "r²SCAN single point with electric field gradients (48 atoms, 180 k-points, spin-polarised): 60 min on 32 vCPUs (Intel Xeon).", "r²SCAN single point with electric field gradients (48 atoms, 100 k-points, spin-polarised): 11 min on 16 vCPUs (AMD EPYC).", "Together these used 37 vCPU-hours."]}}